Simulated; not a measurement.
{"formula": "K3InBi2", "space_group": "Ibam", "property": "Bader charges", "method": {"name": "r²SCAN+rVV10, with Bader's analysis of the density", "program": "our DFT code", "known_error": "In our tests on over 100 crystals, our DFT code's and VASP's mean charges of an element differed by 0.01 e in the median, and by about 0.3 e at most, in perchlorates, where our DFT code's match a calculation with all the electrons."}, "notes": ["Sites are numbered by element in the order of the structure's list, and are given only where an element's atoms differ by 0.05 e or more.", "A Bader charge is not an oxidation state: in a salt it's usually smaller, and in an alloy it also counts how the atoms share the space.", "Our own script averages the atoms' charges, and gives any maximum of the density on a bond between two like atoms of a non-metal or metalloid to those atoms.", "The values leave out spin–orbit coupling.", "The remaining notes are on the crystal's structure and ground state.", "The ground state's two gaps alone don't show whether spin–orbit coupling has inverted the bands.", "Without spin–orbit coupling, the gap in r²SCAN+rVV10 of a compound of Pb, Bi or Po can be far wider than the real one, as it is in PbTe and Bi₂Te₃.", "With spin–orbit coupling a gap in r²SCAN+rVV10 is usually too narrow, unless the bands are inverted, so it needn't be nearer the real one than the gap without."], "structure": {"cell": {"a": 8.377, "b": 15.568, "c": 7.525}, "sites": [["K", "4a", 0, 0, 0.25], ["K", "8j", 0.2019, 0.3268, 0], ["In", "4b", 0.5, 0, 0.25], ["Bi", "8j", 0.2005, 0.6036, 0]], "relaxed_in": "r²SCAN+rVV10", "starting_structure": "a calculated one from the Open Quantum Materials Database"}, "values": {"mean_charges_e": {"K": 0.74, "In": 0.27, "Bi": -1.25}, "charges_of_unlike_sites_e": {"K1": 0.71, "K2": 0.76}, "mean_basin_volumes_Å3": {"K": 26.8, "In": 27.9, "Bi": 67.6}}, "ground_state": {"method": "r²SCAN+rVV10", "program": "our DFT code", "energy_above_hull_meV_per_atom": 8, "magnetic_order": "none"}, "run_times": {"this_property": ["Our DFT code, r²SCAN+rVV10 single point with Bader charges (12 atoms, 75 k-points): 28 s on 4 vCPUs (Intel Xeon)."]}}